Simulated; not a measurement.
{"formula": "C17H26N2O9", "space_group": "P1", "property": "relaxed structure and formation energy", "method": {"name": "r²SCAN+rVV10", "program": "dft", "known_error": "On molecular and organic crystals with hydrogen in our tests, none with a Hubbard U, it put 14 formation energies 0.1 eV per atom below their measured enthalpies, and made volumes 5% too small, on average. Its competing phases and elements may have used any of our builds. Put on one zero, their energies agreed within 0.13 meV per atom in nine of ten, but about one magnetic run in fifty ended in another state."}, "notes": ["The hull is built from a list of measured and predicted phases of these elements, in the same method. Most of those were relaxed by a learned potential and then loosely by DFT, which in a few left the potential's cell as it was.", "The formation energy leaves out zero-point energy, which matters with so much hydrogen, and in our tests those of compounds rich in N–H bonds lay 0.06 to 0.19 eV per atom below their measured enthalpies.", "The cohesive energy is relative to free atoms, and not to free molecules.", "An organic compound can lie far above the hull and still keep, since its bonds change only over high barriers.", "The groups are judged by their atoms' distances, and leave out bonds to metals.", "A label such as C1 counts that element's sites, in the structure's order.", "The formation energy is relative to graphite, H₂ molecules, O₂ molecules and N₂ molecules.", "Our list of phases has no other structure of this formula, so none was compared.", "In a crystal of molecules, the gap in r²SCAN+rVV10 was typically 35 to 45% narrower than by G₀W₀ in our tests."], "values": {"formation_energy_eV_per_atom": -0.431, "energy_above_hull_meV_per_atom": 171, "cohesive_energy_eV_per_atom": 4.64, "band_gap_eV": 4.67, "gap_is_direct": true, "least_direct_gap_eV": 4.67, "density_g_per_cm3": 1.45, "volume_Å3_per_atom": 8.56, "magnetic_order": "none", "covalent_groups_of_non_metals_per_formula_unit": {"C17H26N2O9": 1}, "dimensions_of_bonding": 0, "is_polar": true, "nearest_neighbours_Å": {"H–N": 1.02, "C–H": 1.08, "C–O": 1.21}, "neighbours": {"C1, C3 and C17": "1 H at 1.09 to 1.10 Å, 1 N at 1.45 Å and 2 C at 1.52 to 1.53 Å", "C2 and C6": "2 H at 1.09 Å (110 to 111° apart), 1 O at 1.44 to 1.45 Å and 1 C at 1.52 Å (O–C–C 107 to 108°)", "C4 and C5": "1 H at 1.09 to 1.10 Å, 1 O at 1.44 Å and 2 C at 1.52 to 1.53 Å", "C7, C8, C12, C13 and C16": "3 H at 1.08 to 1.09 Å and 1 C at 1.49 to 1.50 Å", "C9, C10, C11 and C14": "2 O at 1.21 to 1.35 Å (123 to 124° apart) and 1 C at 1.49 to 1.50 Å", "C15": "1 O at 1.24 Å, 1 N at 1.35 Å and 1 C at 1.50 Å", "H1, H2, H3, H4, H6, H7, H8, H9, H10, H11, H12, H13, H14, H15, H16, H17, H18, H19, H20, H21, H22, H24, H25 and H26": "1 C at 1.08 to 1.10 Å", "H5": "1 N at 1.02 Å, facing 1 O at 1.94 Å (N–H···O 171°)", "H23": "1 N at 1.02 Å, facing 1 O at 2.20 Å (N–H···O 150°)", "O1, O3, O4 and O9": "2 C at 1.34 to 1.45 Å (116 to 119° apart)", "O2, O5, O6, O7 and O8": "1 C at 1.21 to 1.24 Å", "N1 and N2": "1 H at 1.02 Å and 2 C at 1.35 to 1.45 Å (C–N–C 114 to 120°)"}, "lowest_mixture_of_other_formulas": [{"formula": "H2O", "space_group": "R-3", "share_of_atoms": 0.389, "formation_energy_eV_per_atom": -1.067, "structure_is_from": "the Materials Project"}, {"formula": "C", "share_of_atoms": 0.306}, {"formula": "NH3·H2O", "space_group": "Pbca", "share_of_atoms": 0.259, "formation_energy_eV_per_atom": -0.675}, {"formula": "CH4", "space_group": "I-43m", "share_of_atoms": 0.046, "formation_energy_eV_per_atom": -0.258, "structure_is_from": "the Materials Project"}], "energy_above_that_mixture_meV_per_atom": 171}, "structure": {"cell": {"a": 4.906, "b": 9.18, "c": 10.424, "alpha": 87.7, "beta": 80.84, "gamma": 85.98}, "sites": [["C", "1a", 0, 0, 0], ["C", "1a", 0.0288, 0.7558, 0.6588], ["C", "1a", 0.1273, 0.8571, 0.7508], ["C", "1a", 0.1624, 0.7729, 0.8775], ["C", "1a", 0.2143, 0.8715, 0.9849], ["C", "1a", 0.2425, 0.162, 0.8237], ["C", "1a", 0.3076, 0.3582, 0.5043], ["C", "1a", 0.2916, 0.6219, 0.2667], ["C", "1a", 0.3847, 0.2513, 0.6064], ["C", "1a", 0.3945, 0.5368, 0.9043], ["C", "1a", 0.384, 0.7112, 0.1468], ["C", "1a", 0.6584, 0.4485, 0.8625], ["C", "1a", 0.7153, 0.9063, 0.378], ["C", "1a", 0.7808, 0.7986, 0.482], ["C", "1a", 0.8421, 0.187, 0.1577], ["C", "1a", 0.9251, 0.2981, 0.2434], ["C", "1a", 0.983, 0.0801, 0.8693], ["H", "1a", 0.0912, 0.3979, 0.5242], ["H", "1a", 0.1489, 0.2982, 0.235], ["H", "1a", 0.0674, 0.6226, 0.2896], ["H", "1a", 0.1861, 0.6692, 0.6276], ["H", "1a", 0.2476, 0.1166, 0.1082], ["H", "1a", 0.3534, 0.3068, 0.4103], ["H", "1a", 0.2783, 0.2339, 0.8993], ["H", "1a", 0.331, 0.8946, 0.7062], ["H", "1a", 0.4384, 0.4506, 0.5006], ["H", "1a", 0.4256, 0.0891, 0.7956], ["H", "1a", 0.378, 0.5105, 0.2496], ["H", "1a", 0.4271, 0.9052, 0.9644], ["H", "1a", 0.3783, 0.6615, 0.3481], ["H", "1a", 0.4916, 0.9304, 0.3915], ["H", "1a", 0.6414, 0.3874, 0.7766], ["H", "1a", 0.6946, 0.3722, 0.9415], ["H", "1a", 0.778, 0.8574, 0.2831], ["H", "1a", 0.8329, 0.5161, 0.8382], ["H", "1a", 0.8079, 0.1608, 0.8856], ["H", "1a", 0.7995, 0.9555, 0.0334], ["H", "1a", 0.8437, 0.4058, 0.2139], ["H", "1a", 0.8362, 0.7105, 0.7041], ["H", "1a", 0.8721, 0.0272, 0.6969], ["H", "1a", 0.8345, 0.2751, 0.3443], ["H", "1a", 0.8183, 1.0066, 0.3817], ["H", "1a", 0.9787, 0.7142, 0.9145], ["O", "1a", 0.193, 0.255, 0.7138], ["O", "1a", 0.2004, 0.4949, 0.9797], ["O", "1a", 0.1716, 0.7919, 0.1077], ["O", "1a", 0.3986, 0.6707, 0.8456], ["O", "1a", 0.5974, 0.1736, 0.5951], ["O", "1a", 0.5979, 0.1778, 0.1435], ["O", "1a", 0.6202, 0.7108, 0.0911], ["O", "1a", 0.6742, 0.6833, 0.5071], ["O", "1a", 0.9747, 0.8439, 0.5464], ["N", "1a", 0.0502, 0.0989, 0.0971], ["N", "1a", 0.917, 0.9758, 0.7798]], "relaxed_in": "r²SCAN+rVV10", "before_relaxation": {"source": "a measured one from the Crystallography Open Database", "space_group": "P1", "cell": {"a": 5.02, "b": 9.597, "c": 10.921, "alpha": 84.78, "beta": 82.4, "gamma": 83.74}, "sites": [["C", "1a", 0, 0, 0], ["C", "1a", 0.0093, 0.7736, 0.6818], ["C", "1a", 0.1093, 0.8674, 0.766], ["C", "1a", 0.1524, 0.7835, 0.8893], ["C", "1a", 0.2101, 0.8742, 0.9883], ["C", "1a", 0.2202, 0.1581, 0.8264], ["C", "1a", 0.2403, 0.3601, 0.5215], ["C", "1a", 0.3203, 0.6332, 0.2655], ["C", "1a", 0.3331, 0.2547, 0.6201], ["C", "1a", 0.372, 0.5472, 0.9059], ["C", "1a", 0.3899, 0.7265, 0.1536], ["C", "1a", 0.6257, 0.4614, 0.8643], ["C", "1a", 0.7392, 0.9157, 0.3945], ["C", "1a", 0.7917, 0.8112, 0.5007], ["C", "1a", 0.8444, 0.1727, 0.1485], ["C", "1a", 0.9246, 0.2747, 0.2312], ["C", "1a", 0.973, 0.0811, 0.8738], ["H", "1a", 0.0691, 0.4076, 0.5516], ["H", "1a", 0.1174, 0.2755, 0.2195], ["H", "1a", 0.1278, 0.6412, 0.2872], ["H", "1a", 0.1444, 0.6959, 0.6626], ["H", "1a", 0.2103, 0.1013, 0.0965], ["H", "1a", 0.2217, 0.313, 0.4497], ["H", "1a", 0.2648, 0.2122, 0.8904], ["H", "1a", 0.2781, 0.9033, 0.727], ["H", "1a", 0.3703, 0.4273, 0.4999], ["H", "1a", 0.374, 0.0913, 0.8032], ["H", "1a", 0.3832, 0.5377, 0.2495], ["H", "1a", 0.3922, 0.9046, 0.9695], ["H", "1a", 0.4044, 0.6599, 0.3327], ["H", "1a", 0.5699, 0.9706, 0.4144], ["H", "1a", 0.6135, 0.4285, 0.785], ["H", "1a", 0.6534, 0.3825, 0.9233], ["H", "1a", 0.7326, 0.8672, 0.322], ["H", "1a", 0.7745, 0.5178, 0.8575], ["H", "1a", 0.8188, 0.1526, 0.8857], ["H", "1a", 0.826, 0.9633, 0.0289], ["H", "1a", 0.8415, 0.3673, 0.2105], ["H", "1a", 0.8451, 0.7358, 0.7215], ["H", "1a", 0.8573, 0.0295, 0.7235], ["H", "1a", 0.8659, 0.2462, 0.3162], ["H", "1a", 0.8815, 0.9766, 0.3787], ["H", "1a", 0.9934, 0.7337, 0.9198], ["O", "1a", 0.1567, 0.2502, 0.7201], ["O", "1a", 0.1809, 0.5056, 0.9697], ["O", "1a", 0.1809, 0.7921, 0.107], ["O", "1a", 0.3842, 0.6827, 0.8624], ["O", "1a", 0.545, 0.1842, 0.6111], ["O", "1a", 0.6102, 0.1658, 0.1342], ["O", "1a", 0.6173, 0.7277, 0.1037], ["O", "1a", 0.7077, 0.6978, 0.5224], ["O", "1a", 0.9579, 0.8591, 0.5704], ["N", "1a", 0.0489, 0.091, 0.091], ["N", "1a", 0.9033, 0.9827, 0.7914]]}}, "measured": ["Measured at 298 K: a = 5.020 Å, b = 9.597 Å, c = 10.921 Å, α = 84.78°, β = 82.40° and γ = 83.74° (Organic letters, 2014; COD 1518071). The relaxed volume is 10.6% smaller. In the measured cell, the relaxed fractional coordinates put the farthest atom 0.66 Å from its measured place. One C atom's 2 nearest O in the measured crystal lie at a mean of 1.25 Å, and in the relaxed one the same atoms lie at a mean of 1.28 Å. Either the calculation or the measurement may be at fault, since published coordinates are often much less sure than the cell."], "notes_on_the_results": {"notes": ["DFT reaches this structure both by itself and after a learned potential has taken the relaxation's first steps. No distortion of lower symmetry was looked for, except any that an order of spins or orbitals brings, so the crystal may be unstable against one.", "Its volume ends 11% smaller than in the measured structure from which it began. The calculation leaves out thermal and zero-point expansion.", "The strongest bonds, judged by their lengths, form separate C₁₇H₂₆O₉N₂ groups, and the shortest contact between those is H–O at 1.94 Å. Between atoms other than H it is O–O at 2.89 Å.", "No moments survive from a start with parallel spins.", "The band gap is direct, at the zone-boundary point k = (0.5, 0.5, 0.5). The valence bands are as high at the zone-boundary point k = (0.5, 0, 0), to within 0.01 eV. The conduction bands are as low at a point near k = (0.35, 0.45, 0.26), to within 0.01 eV. Here k is in the reciprocal axes of the conventional cell."]}, "run_times": {"relaxation_and_ground_state": ["The learned potential PET-MAD, first guess at the structure, which DFT may not use (54 atoms): 64 s on 4 vCPUs (AMD EPYC).", "r²SCAN+rVV10 single point, 2 runs (54 atoms, 20 k-points, spin-polarised): 19 to 21 s each on 16 vCPUs (AMD EPYC).", "r²SCAN+rVV10 relaxation, 5 runs (54 atoms): from 12 s (16 k-points, 2 steps) to 61 s (24 k-points, 15 steps) on 16 vCPUs (AMD EPYC), summing to 3.2 min.", "r²SCAN+rVV10 single point with band energies, 3 runs (54 atoms, 24 k-points): from 16 s (bands at 15 k-points) to 47 s (bands at 114 k-points) on 16 vCPUs (AMD EPYC), summing to 89 s.", "Together these used 90 vCPU-minutes."]}}